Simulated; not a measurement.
{"formula": "Re2O7", "space_group": "P2_12_12_1", "property": "relaxed structure and ground state", "method": {"name": "RPBE", "program": "dft", "in_general": "The crystal is relaxed with density functional theory in a plane-wave PAW code, using RPBE, a GGA functional, with spin. DFT starts from a learned potential's guess (PET-MAD or PET-OMat) where that lies near the starting structure, and from the starting structure too where the guess goes far. A few collinear magnetic orders are tried wherever a moment survives, and the relaxation keeps the starting symmetry unless such an order lowers it. All this is at 0 K, for perfectly ordered crystals, without zero-point energy, spin–orbit coupling, a Hubbard U or long-range dispersion forces."}, "caution": "Some of these results are doubtful; see the notes after them.", "structure": {"cell": {"a": 5.849, "b": 13.772, "c": 17.74}, "sites": [["Re", "4a", 0.0296, 0.2369, 0.1608], ["Re", "4a", 0.0305, 0.4523, 0.8393], ["Re", "4a", 0.1957, 0.0228, 0.8553], ["Re", "4a", 0.2019, 0.8067, 0.1455], ["O", "4a", -0.0377, 0.2627, 0.2758], ["O", "4a", -0.037, 0.4781, 0.7244], ["O", "4a", -0.0379, 0.2163, 0.0685], ["O", "4a", -0.036, 0.4312, 0.9316], ["O", "4a", 0.052, 0.7896, 0.0639], ["O", "4a", 0.0384, 1.0079, 0.9356], ["O", "4a", 0.0483, 0.2572, 0.6393], ["O", "4a", 0.0568, 0.0423, 0.3646], ["O", "4a", 0.2319, 0.0681, 0.6573], ["O", "4a", 0.2341, 0.8527, 0.3423], ["O", "4a", 0.2685, 0.458, 0.3447], ["O", "4a", 0.3004, 0.6496, 0.3162], ["O", "4a", 0.3006, 0.8651, 0.6835], ["O", "4a", 0.23, 0.3269, 0.1556]], "relaxed_in": "RPBE", "starting_structure": "a measured one from the Crystallography Open Database", "before_relaxation": {"space_group": "P2_12_12_1", "cell": {"a": 5.448, "b": 12.508, "c": 15.196}, "sites": [["Re", "4a", 0.0629, 0.2326, 0.1363], ["Re", "4a", 0.0656, 0.4749, 0.8697], ["Re", "4a", 0.1745, 0.0262, 0.8573], ["Re", "4a", 0.192, 0.7803, 0.1365], ["O", "4a", 0.011, 0.2522, 0.2725], ["O", "4a", 0.013, 0.5006, 0.7349], ["O", "4a", 0.017, 0.2157, 0.0273], ["O", "4a", 0.019, 0.4482, 0.9747], ["O", "4a", 0.033, 0.7372, 0.0437], ["O", "4a", 0.037, 0.9853, 0.9504], ["O", "4a", 0.042, 0.2904, 0.65], ["O", "4a", 0.079, 0.052, 0.3421], ["O", "4a", 0.217, 0.0837, 0.6313], ["O", "4a", 0.231, 0.8386, 0.3622], ["O", "4a", 0.234, 0.4191, 0.3822], ["O", "4a", 0.238, 0.6261, 0.3375], ["O", "4a", 0.245, 0.8753, 0.6628], ["O", "4a", 0.25, 0.3394, 0.1359]]}}, "values": {"volume_Å3_per_atom": 19.85, "density_g_per_cm3": 4.5, "formation_energy_eV_per_atom": -1.503, "band_gap_eV": 2.94, "least_direct_gap_eV": 2.94, "magnetic_order": "none"}, "measured": ["Measured at an unlisted temperature: a = 5.448 Å, b = 12.508 Å and c = 15.196 Å (Krebs et al., Inorganic Chemistry 8, 436, 1969; COD 4343785). The relaxed volume is 38.0% larger. In the measured cell, the relaxed fractional coordinates put the farthest atom 0.77 Å from its measured place. One Re atom's 4 nearest O in the measured crystal lie at a mean of 1.79 Å, and in the relaxed one the same atoms lie at a mean of 1.85 Å. Either the calculation or the measurement may be at fault, since published coordinates are often much less sure than the cell."], "notes_on_the_results": {"notes": ["Relaxed Re₂O₇: space group P2_12_12_1, 72 atoms in the primitive cell, 19.85 Å³ per atom, 4.50 g/cm³", "Neighbours: Re1 and Re2 have 6 O (3 at 1.71 to 1.77 and 3 at 2.11 to 2.31 Å) [ReO₆ octahedron, uneven bonds, angles 76 to 103°]. Re3 and Re4 have 4 O at 1.71 to 1.80 Å [ReO₄ tetrahedron]. O1, O2, O9, O10, O12 and O13 have 2 Re (1 at 1.77 to 1.80 and 1 at 2.11 to 2.31 Å) (147 to 156° apart). O3, O4, O5, O6, O7, O8, O11 and O14 have 1 Re at 1.71 Å. The shortest Re–Re distance is 3.82 Å.", "The strongest bonds, judged by their lengths, form layers, and the shortest contact between those is O–O at 3.53 Å.", "DFT ends in this structure from a learned potential's guess, which lay near the starting structure.", "Formation energy: −1.503 eV per atom, from hcp Re (space group P6_3/mmc) and O₂ molecules.", "Magnetism: no moments survive from a start with parallel spins.", "Band gap (RPBE): 2.94 eV, direct, at Γ."], "on_the_method": {"caveats": ["Its layers, chains or molecules are all but unbound in this functional, so its volume probably depends on where the relaxation stopped."]}}, "run_times": {"this_calculation": ["The learned potential PET-MAD, first guess at the structure, which DFT may not use (72 atoms): 17 s on 4 vCPUs (Intel Xeon).", "RPBE single point (72 atoms, 12 k-points, spin-polarised): 31 s on 16 vCPUs (AMD EPYC).", "RPBE relaxation, 3 runs (72 atoms): from 31 s (6 k-points, 2 steps) to 3.5 min (12 k-points, 14 steps) on 16 vCPUs (Intel Xeon), summing to 5.6 min.", "RPBE single point with band energies, 3 runs (72 atoms, 6 k-points): from 18 s (bands at 4 k-points) to 40 s (bands at 24 k-points) on 16 vCPUs (AMD EPYC), summing to 84 s.", "Together these used 2.0 vCPU-hours."]}}